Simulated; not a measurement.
{"formula": "LuPdZn", "space_group": "P-62m", "property": "plasma frequency and Fermi velocity", "method": {"name": "r²SCAN", "program": "The DFT code and BoltzTraP2 26.3.1", "known_error": "In our tests on 28 metals, its plasma frequencies missed the measured ones by 13% in the median and were mostly too high, most of all in the magnets Fe and FeSn, at 1.7 and 2.6 times the measured."}, "notes": ["BoltzTraP2 interpolated the bands from 1750 irreducible k-points. The sums over the Fermi surface are at 300 K, without spin–orbit coupling. The plasma frequency is Drude's, unscreened. All electrons are taken to have one mean free path λ, which isn't calculated. Correlations that make electrons heavier are left out.", "The remaining notes are on the crystal's structure and ground state.", "A real form can lie above another if it is made at high pressure or temperature. DFT can also misrank two forms, as r²SCAN puts rutile above anatase, and hcp Co above bcc."], "caution": "The crystal's structure or ground state is in some doubt; see the notes after the results.", "values": {"plasma_frequency_eV": 3.99, "rms_fermi_velocity_1e5_m_per_s": 4.05, "resistivity_times_mean_free_path_1e-16_ohm_m2": 14.8, "lowest_plasma_frequency_eV": 3.49, "highest_plasma_frequency_eV": 4.83, "resistivity_times_mean_free_path_along_best_axis_1e-16_ohm_m2": 9.59, "resistivity_times_mean_free_path_along_worst_axis_1e-16_ohm_m2": 20.3}, "structure": {"cell": {"a": 7.153, "c": 3.768}, "sites": [["Lu", "3f", 0.4033, 0, 0], ["Pd", "1a", 0, 0, 0], ["Pd", "2d", "1/3", "2/3", 0.5], ["Zn", "3g", 0.7457, 0, 0.5]], "relaxed_in": "r²SCAN", "starting_structure": "a calculated one from the Materials Project"}, "ground_state": {"method": "r²SCAN", "program": "dft", "energy_above_hull_meV_per_atom": 15, "magnetic_order": "none"}, "notes_on_the_results": {"notes": ["The plasma frequency is 3.49 eV in the ab plane and 4.83 along c, with a root mean square of 3.99. On their own k-mesh, these sums have 0.69 states per eV and atom at the Fermi level.", "The resistivity times λ is 20.3 × 10⁻¹⁶ Ω m² in the ab plane and 9.59 along c, with a harmonic mean of 14.8.", "The remaining notes are on the crystal's structure and ground state.", "The crystal lies 15 meV per atom above another structure of this formula, one built by analogy with a form of TmPdZn, in space group Pnma."]}, "run_times": {"this_property": ["r²SCAN single point with band energies, 2 runs (9 atoms, 396 k-points): 37 s (bands at 56 k-points) and 50 s (bands at 108 k-points) on 4 vCPUs (AMD EPYC).", "r²SCAN single point with band energies, 8 runs (9 atoms, 396 k-points): from 20 s (bands at 273 k-points) to 51 s (bands at 875 k-points) on 16 vCPUs (AMD EPYC), summing to 4.2 min.", "BoltzTraP2, band interpolation and Boltzmann transport, 5 runs (9 atoms, 7 bands): from 6 s (56 irreducible k-points) to 31 s (1,750 irreducible k-points) on 4 vCPUs (AMD EPYC), summing to 63 s.", "Together these used 77 vCPU-minutes."]}}